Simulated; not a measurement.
{"formula": "TiIrAs", "space_group": "F-43m", "property": "band gap", "method": {"name": "HSE06, without phonons or spin–orbit coupling, but for the values that name the coupling", "program": "dft", "known_error": "In our tests on nine compounds of Pd, Pt or Ir without moments, none an oxide, fluoride or chloride, HSE06 missed the measured gap by 0.3 eV on average, either way."}, "notes": ["In our tests on eight semiconductors of Ru or Ir, HSE06's gaps were 0.3 eV wider than measured on average, and r²SCAN's were the nearer in six.", "The change that spin–orbit coupling makes to the gap is from HSE06 made self-consistent with it."], "values": {"band_gap_eV": 1.55, "gap_type": "direct", "valence_top_at": "Γ", "conduction_bottom_at": "Γ", "least_direct_gap_eV": 1.55, "band_gap_with_spin_orbit_eV": 1.42, "least_direct_gap_with_spin_orbit_eV": 1.42}, "structure": {"cell": {"a": 5.901}, "sites": [["Ti", "4a", 0, 0, 0], ["Ir", "4c", 0.25, 0.25, 0.25], ["As", "4b", 0.5, 0.5, 0.5]], "relaxed_in": "r²SCAN", "starting_structure": "a calculated one from the Open Quantum Materials Database"}, "ground_state": {"method": "r²SCAN", "program": "dft", "energy_above_hull_meV_per_atom": 0, "band_gap_eV": 1.13, "band_gap_with_spin_orbit_eV": 0.97, "magnetic_order": "none"}, "run_times": {"this_property": ["HSE06 single point with band energies (3 atoms, 7×7×7 k-mesh, bands at 3 k-points): 12 s on 16 vCPUs (AMD EPYC).", "HSE06 single point (3 atoms, 4×4×4 k-mesh): 5 s on 16 vCPUs (AMD EPYC).", "HSE06+SOC single point (3 atoms, 4×4×4 k-mesh): 16 s on 16 vCPUs (AMD EPYC).", "Together these used 8.8 vCPU-minutes."]}}